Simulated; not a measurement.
{"series": "on α-cristobalite SiO₂(101) with 4.9 single silanols per nm²: first YCp₃ binds at O–H and loses Cp as CpH; then H₂O replaces the grafted group's Cp with OH, releasing CpH (twice); and in this step HfL₄ binds at the grafted group's O–H and loses L as HL", "what_changes": "the ligand L", "about": "These values are gathered from the members' own records, and the series may have further members that aren't given here. A pair of members is compared in the methods that have both. The methods disagree on it if two put it in opposite orders, each by more than any stated margin, and it's otherwise too close to tell if one is within that margin. Signs are counted likewise. A percentage is null where the mean size is within the margin. Agreement between methods doesn't show that they're right.", "quantities": [{"quantity": "the largest rise on the whole way from the reactants to the products, any desorption included, in eV", "methods_and_checks": ["Plane-wave PAW DFT on slabs in the DFT code, with no zero-point terms. A learned potential proposed the structures, r²SCAN+rVV10 converged them, and any other method is a single point on those. This sort of step missed our check against measurements. Against 4 measured apparent activation energies, of silanes with silica's OH and of water with Al–CH₃, with zero-point terms added, r²SCAN+rVV10 was off by 0.27 eV on average (31% of their mean size), and too low in 2. On the same structures the error was 0.26 eV (30%) in HSE06-D3(BJ), 0.28 eV (33%) in rev-vdW-DF2, 0.48 eV (56%) in RPBE. Of 5 differences over 0.3 eV between those cases, r²SCAN+rVV10 had the right sign in 3, and was off by 0.45 eV (55%) on average. One reference was measured in supercritical CO₂, and one is our slope through two measured rates. No barrier of a metal precursor, or on a nitride, was checked. As a rough test of energies, one molecule's ligand exchanges in r²SCAN+rVV10 released this share of a whole cycle's measured heat, which includes the film's condensation: 72% for Al₂O₃. RPBE has no dispersion term, so can put a state that dispersion binds, as it does a large adsorbed molecule, far too high. The methods' agreement is therefore also counted without it."], "members": [{"member": "Cl", "note": "No saddle was found. Its own record lists a doubt. A ligand on its prepared surface had gained or lost an atom. Its largest rise ends at a product far above its lowest. In such a lowest product the bridging O usually keeps an H, and the graft can gain a further bond to the surface, which the value includes.", "r²SCAN+rVV10": 1.96, "HSE06-D3(BJ)": 1.95, "rev-vdW-DF2": 1.72, "RPBE": 1.23, "ωB97M-V": 2.02}, {"member": "NMe₂", "note": "Its own record lists a doubt. A ligand on its prepared surface had gained or lost an atom. In such a lowest product the bridging O usually keeps an H, and the graft can gain a further bond to the surface, which the value includes.", "r²SCAN+rVV10": 0.23, "HSE06-D3(BJ)": 0.25, "rev-vdW-DF2": 0.19, "RPBE": 0.32, "ωB97M-V": 0.35}], "agreement": {"margin": 0.03, "all methods but RPBE": {"on_each_member's_sign": {"agree": 2, "disagree": 0}, "on_each_pair's_order": {"agree": 1, "disagree": 0}}, "all methods": {"on_each_member's_sign": {"agree": 2, "disagree": 0}, "on_each_pair's_order": {"agree": 1, "disagree": 0}}, "HSE06-D3(BJ) against r²SCAN+rVV10": {"on_each_member's_sign": {"agree": 2, "disagree": 0}, "on_each_pair's_order": {"agree": 1, "disagree": 0}, "mean_difference": 0.005, "mean_absolute_difference_as_percent_of_the_mean_size": 1.4, "mean_absolute_difference_in_changes_between_members_as_percent_of_their_mean_size": 1.7}, "rev-vdW-DF2 against r²SCAN+rVV10": {"on_each_member's_sign": {"agree": 2, "disagree": 0}, "on_each_pair's_order": {"agree": 1, "disagree": 0}, "mean_difference": -0.14, "mean_absolute_difference_as_percent_of_the_mean_size": 12.8, "mean_absolute_difference_in_changes_between_members_as_percent_of_their_mean_size": 11.6}, "ωB97M-V against r²SCAN+rVV10": {"on_each_member's_sign": {"agree": 2, "disagree": 0}, "on_each_pair's_order": {"agree": 1, "disagree": 0}, "mean_difference": 0.09, "mean_absolute_difference_as_percent_of_the_mean_size": 8.2, "mean_absolute_difference_in_changes_between_members_as_percent_of_their_mean_size": 3.5}, "RPBE against r²SCAN+rVV10": {"on_each_member's_sign": {"agree": 2, "disagree": 0}, "on_each_pair's_order": {"agree": 1, "disagree": 0}, "mean_difference": -0.32, "mean_absolute_difference_as_percent_of_the_mean_size": 37.4, "mean_absolute_difference_in_changes_between_members_as_percent_of_their_mean_size": 47.4}}}, {"quantity": "the adsorption energy, in eV", "methods_and_checks": ["Plane-wave PAW DFT on slabs in the DFT code, with no zero-point terms. A learned potential proposed the structures, r²SCAN+rVV10 converged them, and any other method is a single point on those. This sort of step missed our check against measurements. Against 4 measured apparent activation energies, of silanes with silica's OH and of water with Al–CH₃, with zero-point terms added, r²SCAN+rVV10 was off by 0.27 eV on average (31% of their mean size), and too low in 2. On the same structures the error was 0.26 eV (30%) in HSE06-D3(BJ), 0.28 eV (33%) in rev-vdW-DF2, 0.48 eV (56%) in RPBE. Of 5 differences over 0.3 eV between those cases, r²SCAN+rVV10 had the right sign in 3, and was off by 0.45 eV (55%) on average. One reference was measured in supercritical CO₂, and one is our slope through two measured rates. No barrier of a metal precursor, or on a nitride, was checked. As a rough test of energies, one molecule's ligand exchanges in r²SCAN+rVV10 released this share of a whole cycle's measured heat, which includes the film's condensation: 72% for Al₂O₃. RPBE has no dispersion term, so can put a state that dispersion binds, as it does a large adsorbed molecule, far too high. The methods' agreement is therefore also counted without it."], "members": [{"member": "Cl", "note": "Its own record lists a doubt. A ligand on its prepared surface had gained or lost an atom. In its adsorbed state a bond of the surface's own has already changed. Its largest rise ends at a product far above its lowest. In such a lowest product the bridging O usually keeps an H, and the graft can gain a further bond to the surface, which the value includes.", "r²SCAN+rVV10": -2.61, "HSE06-D3(BJ)": -2.66, "rev-vdW-DF2": -2.24, "RPBE": -1.25, "ωB97M-V": -2.72}, {"member": "NMe₂", "note": "Its own record lists a doubt. A ligand on its prepared surface had gained or lost an atom. In such a lowest product the bridging O usually keeps an H, and the graft can gain a further bond to the surface, which the value includes.", "r²SCAN+rVV10": -1.74, "HSE06-D3(BJ)": -1.67, "rev-vdW-DF2": -1.43, "RPBE": 0.05, "ωB97M-V": -1.84}], "agreement": {"margin": 0.03, "all methods but RPBE": {"on_each_member's_sign": {"agree": 2, "disagree": 0}, "on_each_pair's_order": {"agree": 1, "disagree": 0}}, "all methods": {"on_each_member's_sign": {"agree": 1, "disagree": 1}, "on_each_pair's_order": {"agree": 1, "disagree": 0}}, "HSE06-D3(BJ) against r²SCAN+rVV10": {"on_each_member's_sign": {"agree": 2, "disagree": 0}, "on_each_pair's_order": {"agree": 1, "disagree": 0}, "mean_difference": 0.01, "mean_absolute_difference_as_percent_of_the_mean_size": 2.8, "mean_absolute_difference_in_changes_between_members_as_percent_of_their_mean_size": 13.8}, "rev-vdW-DF2 against r²SCAN+rVV10": {"on_each_member's_sign": {"agree": 2, "disagree": 0}, "on_each_pair's_order": {"agree": 1, "disagree": 0}, "mean_difference": 0.34, "mean_absolute_difference_as_percent_of_the_mean_size": 15.6, "mean_absolute_difference_in_changes_between_members_as_percent_of_their_mean_size": 6.9}, "ωB97M-V against r²SCAN+rVV10": {"on_each_member's_sign": {"agree": 2, "disagree": 0}, "on_each_pair's_order": {"agree": 1, "disagree": 0}, "mean_difference": -0.105, "mean_absolute_difference_as_percent_of_the_mean_size": 4.8, "mean_absolute_difference_in_changes_between_members_as_percent_of_their_mean_size": 1.1}, "RPBE against r²SCAN+rVV10": {"on_each_member's_sign": {"agree": 1, "disagree": 1}, "on_each_pair's_order": {"agree": 1, "disagree": 0}, "mean_difference": 1.57, "mean_absolute_difference_as_percent_of_the_mean_size": 72.4, "mean_absolute_difference_in_changes_between_members_as_percent_of_their_mean_size": 49.4}}}, {"quantity": "the reaction energy, in eV", "methods_and_checks": ["Plane-wave PAW DFT on slabs in the DFT code, with no zero-point terms. A learned potential proposed the structures, r²SCAN+rVV10 converged them, and any other method is a single point on those. This sort of step missed our check against measurements. Against 4 measured apparent activation energies, of silanes with silica's OH and of water with Al–CH₃, with zero-point terms added, r²SCAN+rVV10 was off by 0.27 eV on average (31% of their mean size), and too low in 2. On the same structures the error was 0.26 eV (30%) in HSE06-D3(BJ), 0.28 eV (33%) in rev-vdW-DF2, 0.48 eV (56%) in RPBE. Of 5 differences over 0.3 eV between those cases, r²SCAN+rVV10 had the right sign in 3, and was off by 0.45 eV (55%) on average. One reference was measured in supercritical CO₂, and one is our slope through two measured rates. No barrier of a metal precursor, or on a nitride, was checked. As a rough test of energies, one molecule's ligand exchanges in r²SCAN+rVV10 released this share of a whole cycle's measured heat, which includes the film's condensation: 72% for Al₂O₃. RPBE has no dispersion term, so can put a state that dispersion binds, as it does a large adsorbed molecule, far too high. The methods' agreement is therefore also counted without it."], "members": [{"member": "Cl", "note": "Its own record lists a doubt. A ligand on its prepared surface had gained or lost an atom. Its largest rise ends at a product far above its lowest. In such a lowest product the bridging O usually keeps an H, and the graft can gain a further bond to the surface, which the value includes.", "r²SCAN+rVV10": -1.46, "HSE06-D3(BJ)": -1.53, "rev-vdW-DF2": -1.25, "RPBE": -0.63, "ωB97M-V": -1.57}, {"member": "NMe₂", "note": "Its own record lists a doubt. A ligand on its prepared surface had gained or lost an atom. In such a lowest product the bridging O usually keeps an H, and the graft can gain a further bond to the surface, which the value includes.", "r²SCAN+rVV10": -2.18, "HSE06-D3(BJ)": -2.11, "rev-vdW-DF2": -1.88, "RPBE": -0.67, "ωB97M-V": -2.16}], "agreement": {"margin": 0.03, "all methods but RPBE": {"on_each_member's_sign": {"agree": 2, "disagree": 0}, "on_each_pair's_order": {"agree": 1, "disagree": 0}}, "all methods": {"on_each_member's_sign": {"agree": 2, "disagree": 0}, "on_each_pair's_order": {"agree": 1, "disagree": 0}}, "HSE06-D3(BJ) against r²SCAN+rVV10": {"on_each_member's_sign": {"agree": 2, "disagree": 0}, "on_each_pair's_order": {"agree": 1, "disagree": 0}, "mean_difference": 0.0, "mean_absolute_difference_as_percent_of_the_mean_size": 3.8, "mean_absolute_difference_in_changes_between_members_as_percent_of_their_mean_size": 19.4}, "rev-vdW-DF2 against r²SCAN+rVV10": {"on_each_member's_sign": {"agree": 2, "disagree": 0}, "on_each_pair's_order": {"agree": 1, "disagree": 0}, "mean_difference": 0.255, "mean_absolute_difference_as_percent_of_the_mean_size": 14.0, "mean_absolute_difference_in_changes_between_members_as_percent_of_their_mean_size": 12.5}, "ωB97M-V against r²SCAN+rVV10": {"on_each_member's_sign": {"agree": 2, "disagree": 0}, "on_each_pair's_order": {"agree": 1, "disagree": 0}, "mean_difference": -0.045, "mean_absolute_difference_as_percent_of_the_mean_size": 3.6, "mean_absolute_difference_in_changes_between_members_as_percent_of_their_mean_size": 18.1}, "RPBE against r²SCAN+rVV10": {"on_each_member's_sign": {"agree": 2, "disagree": 0}, "on_each_pair's_order": {"agree": 1, "disagree": 0}, "mean_difference": 1.17, "mean_absolute_difference_as_percent_of_the_mean_size": 64.3, "mean_absolute_difference_in_changes_between_members_as_percent_of_their_mean_size": 94.4}}}]}